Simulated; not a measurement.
{"fragment": "TiCl", "formula": "TiCl", "face": "TiSi(210)", "about": "Part of a network of reactions for the thermal atomic layer deposition of TiSi on itself. The slab was cut from the crystal at rev-vdW-DF2's lattice (a = 6.520, b = 3.632, c = 4.994 Å), and is 8.2 Å thick, with its lowest 56% of atoms held and Si outermost. In rev-vdW-DF2 it had the lowest surface energy of 38 endings of 9 low-index faces that aren't polar, each in its smallest cell, at chemical potentials midway between those of the film's equilibria with its two neighbouring solids. In rev-vdW-DF2's tests of this slab with Cl, CO and an adatom, a finer k-mesh than the energies' moved an energy of adsorption by up to 0.005 eV (0.3%), a wider cell (where the site was the same) by 0.006 eV (0.4%), and more held layers by 0.03 eV (1.6%), where the percentages are of those energies' mean size.", "method": "Plane-wave PAW DFT. rev-vdW-DF2 made the structures and vibrations, from starts that learned potentials proposed, and r²SCAN+rVV10, optB88-vdW and RPBE are single points on those structures. optB88-vdW is close kin to rev-vdW-DF2, so their agreement shows little, and RPBE has no dispersion, so it binds large fragments too weakly. A star marks what is adsorbed. Each fragment is alone in its cell on a clean face, where a film that grows is crowded and rough. Energies are electronic, with no zero-point energy unless they say so. The slab is Ti32Si32, with its lowest 36 atoms held, in a cell of 0.97 nm² by 25 Å, with a dipole correction. Its k-mesh is 2×2 shifted for structures and 3×3 shifted for energies, which are extrapolated from a Gaussian smearing of 0.2 eV. Each energy had a search for lower electronic states. rev-vdW-DF2's also tested for a magnet, and the other methods have spin only where it found one. Free molecules and solids were relaxed in rev-vdW-DF2 too, in cells and meshes of their own, and each method has one cutoff for them and the slab. Atoms count as bonded within 1.22 times the sum of their covalent radii plus 0.1 Å, and hollows of different stacking aren't told apart. Wavenumbers are with the slab held still, so by the reduced mass the stretch of a bond to one of its atoms is too low, by up to about half where that atom is much the lighter.", "search": "The learned potential PET-MAD relaxed 40 starts, which were made by docking it at random sites. It then tried 16 changes to the lowest. Another learned potential relaxed 48 more starts. DFT relaxed 5 of the proposed structures.", "known_errors": ["Against 9 binding energies of H, O and small molecules on Ru, Rh and Ir, derived from measurements, the mean absolute error was 0.33 eV (29% of the mean size) in rev-vdW-DF2, 0.49 (43%) in r²SCAN+rVV10, 0.33 (29%) in optB88-vdW and 0.29 (25%) in RPBE. In rev-vdW-DF2, all of them were too strong. RPBE's error is mostly that of NH₃ and two alkanes, which it binds too weakly or not at all. In rev-vdW-DF2, 7 differences between them of over 0.2 eV (0.61 on average) were 25% off, and 100% had the right sign. So rev-vdW-DF2 missed our pass mark (0.2 eV and 25%, with differences under 50% off and 85% right in sign). Trends between faces are barely tested. No measured case had a halogen, a precursor or a large ligand, or was on Mo or a compound.", "In all 26 whole reactions that were checked against tabulated enthalpies (of metal halides, carbonyls and RuO₄), all four methods put the way from the gaseous precursor to the film too far uphill, by a mean 1.6 to 1.9 eV a molecule (47% to 57% of the mean size). Their spread doesn't show this error, and how it's shared among the steps is unknown.", "A random 75 early fragments were searched again, about three times as hard and from another seed. In rev-vdW-DF2 that found a state over 0.1 eV lower (3% of a mean formation energy) in 6 of them, by at most 0.8 eV. The larger ones among them had had about 50 to 65 starts on PET-MAD, where later ones have 112."], "formation_energy_eV": {"reaction": "Ti(solid) + HCl(g) → TiCl* + 0.5 H2(g)", "rev-vdW-DF2": -1.4, "r²SCAN+rVV10": -1.66, "optB88-vdW": -1.47, "RPBE": -1.09, "range": "0.57 eV, 41% of their mean size (0.26 eV without RPBE)", "signs": "agree"}, "in_rev-vdW-DF2": {"bonded": "Ti to 2 Si and 3 Ti; Cl to 1 Ti", "bonds_to_the_slab_Å": {"Ti1–Si(s)": [2.42, 2.86], "Ti1–Ti(s)": [2.8, 2.81, 3.07], "Cl2–Ti(s)": [2.56]}, "own_bonds_Å": {"Ti1–Cl2": 2.35}, "bader_charge_e": 0.3, "bader_charges_e": {"Ti1": 0.98, "Cl2": -0.69}, "work_function_eV": {"clean": 4.59, "with_it": 4.35}, "d_band_centre_of_the_bonded_atoms_when_clean_eV": 1.03, "moment_of_the_cell_μB": 1.34, "largest_move_of_a_slab_atom_Å": 0.34, "wavenumbers_cm-1": "69 83 104 153 246 325", "poses_and_their_eV_above_it_on_the_structures_mesh": [["Ti to 2 Si and 3 Ti; Cl to 1 Ti", 0.0], ["Ti to 3 Si and 2 Ti; Cl to 1 Ti", 0.15], ["Ti to 2 Si and 3 Ti", 0.24]], "structure_Å": "Ti1 0.00 0.00 1.27; Cl2 -1.18 1.77 2.26; Si(s) -0.85 -0.02 -0.99; Ti(s) 1.46 1.14 -0.83; Ti(s) -1.32 2.33 -0.22; Ti(s) 0.89 -2.02 -0.47; Si(s) -1.65 -2.03 0.12"}, "run_times": ["a search for a fragment's poses with the learned potential PET-MAD (66 atoms): 82 s on 16 vCPUs (Intel Xeon).", "relaxations with a learned potential, and not DFT (66 atoms): 7 s on one shared H100.", "rev-vdW-DF2 relaxation of a slab, 6 runs (64 to 66 atoms): 52 to 294 s each on 16 vCPUs (AMD EPYC, Intel Xeon).", "rev-vdW-DF2 single point on a slab, with a search for lower electronic states, 3 runs (64 to 66 atoms): 60 to 227 s each on 16 vCPUs (AMD EPYC, Intel Xeon).", "r²SCAN+rVV10 single point on a slab, with a search for lower electronic states, 2 runs (64 to 66 atoms): 346 to 506 s each on 16 vCPUs (Intel Xeon).", "optB88-vdW single point on a slab, with a search for lower electronic states, 2 runs (64 to 66 atoms): 72 to 448 s each on 16 vCPUs (Intel Xeon).", "RPBE single point on a slab, with a search for lower electronic states, 2 runs (64 to 66 atoms): 32 to 291 s each on 16 vCPUs (Intel Xeon).", "rev-vdW-DF2 force constants of an adsorbate by finite differences in the DFT code (66 atoms): 159 s on 16 vCPUs (AMD EPYC)."]}